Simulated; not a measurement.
{"formula": "K3PuF6", "space_group": "P2_1/c", "property": "Bader charges", "method": {"name": "r²SCAN+U (U = 1 eV on Pu), with Bader's analysis of the density", "program": "our DFT code", "known_error": "In our tests on over 100 crystals, our DFT code's and VASP's mean charges of an element differed by 0.01 e in the median, and by about 0.3 e at most, in perchlorates, where our DFT code's match a calculation with all the electrons."}, "notes": ["A Bader charge is not an oxidation state: in a salt it's usually smaller, and in an alloy it also counts how the atoms share the space.", "Our own script averages the atoms' charges, and gives any maximum of the density on a bond between two like atoms of a non-metal or metalloid to those atoms.", "The values leave out spin–orbit coupling.", "The remaining notes are on the crystal's structure and ground state.", "With spin–orbit coupling a gap in r²SCAN+U is usually too narrow, so it needn't be nearer the real one than the gap without.", "r²SCAN+U can choose the wrong magnetic order, or give one to a crystal that really has none."], "caution": "The crystal's structure or ground state is in some doubt; see the notes after the results.", "structure": {"cell": {"a": 6.449, "b": 6.662, "c": 10.858, "beta": 123.48}, "sites": [["K", "2a", 0, 0, 0], ["K", "4e", 0.2135, 0.0541, 0.7334], ["Pu", "2d", 0.5, 0, 0.5], ["F", "4e", 0.162, 0.1746, 0.4551], ["F", "4e", 0.2285, 0.7279, 0.4106], ["F", "4e", 0.4017, 0.0786, 0.2695]], "relaxed_in": "r²SCAN+U (U = 1 eV on Pu)", "starting_structure": "a calculated one from the Alexandria database"}, "values": {"mean_charges_e": {"K": 0.9, "Pu": 2.27, "F": -0.83}, "mean_basin_volumes_Å3": {"K": 20.2, "Pu": 19.3, "F": 18.6}}, "ground_state": {"method": "r²SCAN+U", "program": "our DFT code", "energy_above_hull_meV_per_atom": 39, "magnetic_order": "ferromagnetic", "kind_of_order_is_decided_in_this_method": false}, "notes_on_the_results": {"notes": ["The remaining notes are on the crystal's structure and ground state.", "The ground state's moments on plutonium are the spins alone, without the orbital moments that spin–orbit coupling brings. The real moments on plutonium, and their order, may be quite different, or they may vanish.", "The magnetic order is undecided, since the lowest states are too close to rank with confidence."]}, "run_times": {"this_property": ["Our DFT code, r²SCAN+U single point with Bader charges (20 atoms, 96 k-points, spin-polarised): 46 s on 16 vCPUs (AMD EPYC)."]}}